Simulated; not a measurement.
{"formula": "Sc2Ti3Co2", "space_group": "C2/m", "property": "altermagnetism and spin splitting", "method": {"name": "r²SCAN", "program": "dft", "known_error": "Its classing of a given order agreed with a second analysis for all 137 antiferromagnets in our tests, so it is as sure as the calculated order and structure."}, "notes": ["The remaining notes are on the crystal's structure and ground state.", "r²SCAN puts the magnetic metals Cr, Fe and Co too low in energy beside many of their compounds, so one that has been made can seem unstable, most of all where that element is among its competing phases.", "r²SCAN can give a metal moments that are too large, or that the real one lacks, and can choose the wrong order."], "structure": {"cell": {"a": 10.793, "b": 3.108, "c": 7.82, "beta": 115.63}, "sites": [["Sc", "4i", 0.3514, 0, 0.1956], ["Ti", "2a", 0, 0, 0], ["Ti", "4i", 0.1197, 0, 0.4404], ["Co", "4i", 0.3356, 0, 0.7597]], "relaxed_in": "r²SCAN", "starting_structure": "a calculated one from the Alexandria database"}, "values": {"is_altermagnet": false, "largest_spin_moment_within_a_sphere_μB": 0.79}, "ground_state": {"method": "r²SCAN", "program": "dft", "energy_above_hull_meV_per_atom": 100, "magnetic_order": "antiferromagnetic"}, "notes_on_the_results": {"notes": ["In the calculated order, spins are parallel out to 3.11 Å, and opposed in all of the Co–Co pairs at 3.90 Å and in all at 3.98 Å. The real crystal's pattern can be another.", "It isn't an altermagnet, since a translation takes one spin's atoms to the other's, which makes the two spins' bands the same at every k-point. None of the orders that were searched is one."]}}